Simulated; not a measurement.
{"formula": "Hf2Sb", "space_group": "I4/mmm", "property": "Bader charges", "method": {"name": "r²SCAN, with Bader's analysis of the density", "program": "our DFT code", "known_error": "In our tests on over 100 crystals, our DFT code's and VASP's mean charges of an element differed by 0.01 e in the median, and by about 0.3 e at most, in perchlorates, where our DFT code's match a calculation with all the electrons."}, "notes": ["A Bader charge is not an oxidation state: in a salt it's usually smaller, and in an alloy it also counts how the atoms share the space.", "Our own script averages the atoms' charges, and gives any maximum of the density on a bond between two like atoms of a non-metal or metalloid to those atoms.", "Electrons between the atoms, as in an electride, count as an atom's unless the density has a maximum there.", "The values leave out spin–orbit coupling."], "caution": "The crystal's structure or ground state is in some doubt; see the notes after the results.", "values": {"mean_charges_e": {"Hf": 0.65, "Sb": -1.3}, "mean_basin_volumes_Å3": {"Hf": 18.9, "Sb": 27.2}}, "structure": {"cell": {"a": 3.698, "c": 9.509}, "sites": [["Hf", "4e", 0, 0, 0.3379], ["Sb", "2a", 0, 0, 0]], "relaxed_in": "r²SCAN", "starting_structure": "a calculated one from the Alexandria database"}, "ground_state": {"method": "r²SCAN", "program": "our DFT code", "energy_above_hull_meV_per_atom": 68, "magnetic_order": "antiferromagnetic"}, "notes_on_the_results": {"notes": ["The remaining notes are on the crystal's structure and ground state.", "The crystal lies 68 meV per atom above another structure of this formula, one built by analogy with a form of Hf₂As, in space group Pnnm.", "Only some starts reach its moments, and DFT often gives such a metal moments that the real one lacks, so this one's may not be real."]}, "run_times": {"this_property": ["Our DFT code, r²SCAN single point with Bader charges (6 atoms, 1,944 k-points, spin-polarised): 2.2 min on 16 vCPUs (Intel Xeon)."]}}